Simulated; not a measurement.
{"formula": "HfCoSb", "space_group": "F-43m", "property": "relaxed structure and ground state", "method": {"name": "revTPSS", "program": "VASP 6.6.1", "in_general": "The crystal is relaxed with density functional theory in VASP, a plane-wave PAW code, using revTPSS, a meta-GGA functional, with spin. DFT starts from a learned potential's guess (PET-MAD or PET-OMat) where that lies near the starting structure, and from the starting structure too where the guess goes far. A few collinear magnetic orders are tried wherever a moment survives, and the relaxation keeps the starting symmetry unless such an order lowers it. All this is at 0 K, for perfectly ordered crystals, without zero-point energy, spin–orbit coupling, a Hubbard U or long-range dispersion forces. VASP gives the energies, forces and stresses, and our own optimiser moves the atoms and the cell, with the stress corrected for the finite cutoff.", "caveats": ["In our tests this functional took one or more elements, which it isn't run on, to energies that seem too low by over 0.1 eV per atom. A compound could do the same."]}, "structure": {"cell": {"a": 5.989}, "sites": [["Hf", "4a", 0, 0, 0], ["Co", "4c", 0.25, 0.25, 0.25], ["Sb", "4b", 0.5, 0.5, 0.5]], "relaxed_in": "revTPSS", "starting_structure": "a calculated one from the Open Quantum Materials Database", "before_relaxation": {"space_group": "F-43m", "cell": {"a": 6.026}, "sites": [["Hf", "4a", 0, 0, 0], ["Co", "4c", 0.25, 0.25, 0.25], ["Sb", "4b", 0.5, 0.5, 0.5]]}}, "values": {"volume_Å3_per_atom": 17.9, "density_g_per_cm3": 11.11, "formation_energy_eV_per_atom": -0.719, "band_gap_eV": 1.11, "least_direct_gap_eV": 1.89, "magnetic_order": "none"}, "notes_on_the_results": {"notes": ["Relaxed HfCoSb: space group F-43m, 3 atoms in the primitive cell, 17.90 Å³ per atom, 11.11 g/cm³", "Neighbours: Hf has 4 Co at 2.59 Å and 6 Sb at 2.99 Å. Co has 4 Sb at 2.59 Å and 4 Hf at 2.59 Å. Sb has 4 Co at 2.59 Å and 6 Hf at 2.99 Å.", "Formation energy: −0.719 eV per atom, from hcp Hf (space group P6_3/mmc), ferromagnetic hcp Co (space group P6_3/mmc) and rhombohedral Sb (space group R-3m).", "Magnetism: no moments survive from a start with parallel spins.", "Band gap (revTPSS): 1.11 eV, indirect, from L to X. The least direct gap is 1.89 eV, at a point near k = (0.99, 0.12, 0). Here k is in the reciprocal axes of the conventional cell."]}, "run_times": {"this_calculation": ["The learned potential PET-OMat, first guess at the structure, which DFT may not use (3 atoms): 12 s on 4 vCPUs (AMD EPYC).", "VASP, revTPSS single point, 2 runs (3 atoms): 55 s (7×7×7 k-mesh) and 78 s (5×5×5 k-mesh, spin-polarised, light settings) on 4 vCPUs.", "The learned potential PET-OMat, finite-difference Hessian to precondition DFT's relaxation, 2 runs (3 atoms): 8 to 15 s each on 4 vCPUs (AMD EPYC).", "VASP, revTPSS relaxation, 2 runs (3 atoms, 3 steps): 2.9 min (7×7×7 k-mesh) and 3.2 min (5×5×5 k-mesh) on 4 vCPUs.", "VASP, revTPSS single point with band energies (3 atoms, 6×6×6 k-mesh, bands at 122 k-points): 4.6 min on 4 vCPUs (AMD EPYC).", "Together these used 54 vCPU-minutes."]}}